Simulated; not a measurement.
{"formula": "TiV2Au", "space_group": "P4_2/mmc", "property": "altermagnetism and spin splitting", "method": {"name": "r²SCAN", "program": "dft", "known_error": "Its classing of a given order agreed with a second analysis for all 137 antiferromagnets in our tests, so it is as sure as the calculated order and structure."}, "notes": ["The values leave out spin–orbit coupling.", "The remaining notes are on the crystal's structure and ground state.", "r²SCAN can give a metal moments that are too large, or that the real one lacks, and can choose the wrong order."], "values": {"is_altermagnet": false, "largest_spin_moment_within_a_sphere_μB": 1.41, "best_other_order_less_best_altermagnet_meV_per_magnetic_atom": -78}, "structure": {"cell": {"a": 4.948, "c": 4.99}, "sites": [["Ti", "2e", 0, 0, 0.25], ["V", "4k", 0.249, 0.5, 0.5], ["Au", "2c", 0, 0.5, 0]], "relaxed_in": "r²SCAN", "starting_structure": "a calculated one from the Open Quantum Materials Database"}, "ground_state": {"method": "r²SCAN", "program": "dft", "energy_above_hull_meV_per_atom": 14, "magnetic_order": "antiferromagnetic"}, "notes_on_the_results": {"notes": ["In the calculated order, spins are opposed in all of the V–V pairs at 2.46 Å and in all at 2.48 Å. The real crystal's pattern can be another.", "It isn't an altermagnet, since an inversion takes one spin's atoms to the other's, which makes the two spins' bands the same at every k-point. Of the orders that were searched, the best altermagnet lies 78 meV per V higher. That compares the best order of each sort on the structure and k-points of the search's rougher runs, and so leaves out what each gains by relaxing."]}}